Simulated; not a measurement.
{"material": "rutile TiO₂ with 2 In for Ti and 1 Mo for Ti in 8 formula units, in the lowest arrangement found, stress-free", "wanted": "its energy against competing phases", "series": ["rutile TiO₂ with 2 In for Ti in 8 formula units, made neutral, in the lowest arrangement found, stress-free: what makes it neutral changes", "rutile TiO₂ with 2 M for Ti and 1 Mo for Ti in 8 formula units, in the lowest arrangement found, stress-free: M changes", "rutile TiO₂ with n times 2 In for Ti and 1 Mo for Ti, in the lowest arrangement found, stress-free: the share changes", "rutile TiO₂ with 2 In for Ti and 1 M for Ti in 8 formula units, in the lowest arrangement found, stress-free: M changes"], "method": "Plane-wave PAW DFT in VASP 6.6.1 (a patched build, r10 and r13), at 0 K and without spin, in a neutral periodic cell, Ti₅In₂MoO₁₆. It has a cutoff of 600 eV, mostly the GW potentials, a correction for Pulay stress, and 16 k-points, moved a quarter of a step off Γ. The learned potential PET-MAD relaxed all 12 distinct arrangements of the added and missing atoms. It then searched for distortions from 202 shaken starts, and PBEsol relaxed its lowest 2 minima and went on from the lowest. The arrangements had two searches, of which the second and longer favoured symmetric ones, and replaced the first only if PBEsol put it 3 meV per formula unit lower. As the cell repeats, its added Mo and In atoms form endless rows of sites under 4.7 Å apart. Each functional relaxed the atoms and the lattice itself, and went on downhill wherever a vibration at Γ was unstable, alone or with a strain, whose stiffness was taken from the learned potential. So only distortions with this cell's period were tried. Each other phase has its own search and relaxations, in a cell and on a k-mesh of its own. The α-PbO₂-type cell had no test of its vibrations in DFT. PBEsol had put 2 other forms of the anatase cell, with up to 2.9% less volume, within 15 meV per formula unit of its own, so r²SCAN+rVV10 and the LDA then relaxed them too. Since the functionals then had different forms of the anatase cell, r²SCAN+rVV10, PBEsol and the LDA each relaxed another functional's form too. Each functional's values are for the lowest minimum of this phase that it reached, to within 0.5 meV per formula unit, and any force constants that it takes from PBEsol are for PBEsol's own relaxation of that form or of its start. HSE06's energies are for the r²SCAN+rVV10 structures, as PBEsol's on a fine k-mesh plus the hybrid's change from it on a coarse one. For the anatase cell it has the lower of two: on the form that r²SCAN+rVV10 kept, and on that functional's relaxation of the one that PBEsol had chosen.", "definitions": "A formula unit is that of the undoped host, TiO₂, with its share of any added or missing atoms. Energies have no zero-point or thermal part, and no surfaces. A cell's framework is the bonds of the cations on Ti's sites, up to 1.3 times each one's mean length. The cell counts as its phase while it keeps most of the ideal framework's bonds, gains few others, and keeps roughly its shape, so it may be tilted, distorted, or rebuilt around a dopant. Coordinations are Hoppe's effective ones.", "known_errors": ["Against measurements, where the first method is judged by marks that were set beforehand.", "The enthalpy from undoped rutile to anatase, brookite and α-PbO₂-type TiO₂, in r²SCAN+rVV10, PBEsol, the LDA and HSE06: 3 changes are off by 169%, 287%, 240% and 305% of their mean size (mark 50%); the sign is right in 0, 0, 0 and 0 of 3 (mark 100%). That misses.", "Every method here puts undoped anatase, brookite and α-PbO₂-type TiO₂ below rutile, though all three are measured to lie above it.", "In four cases, finer k-meshes moved these energies by up to 1.5 meV per formula unit (6% of that difference), and HSE06's by up to 4 meV (1% of that one).", "A doped cell is one arrangement, and not an average over them. So the arrangement, and the cell's shape, can decide the sign of a change, and of a trend with the share.", "The learned potential slightly favours polar forms. Of the first 135 cells that were searched again from another seed, two ended lower, by 1 and 4 meV per formula unit. "], "doubts": ["Some of these results are doubtful; see the notes after them."], "the anatase phase's energy over the rutile one's, in meV per formula unit": {"r²SCAN+rVV10": 66.9, "PBEsol": 8.6, "LDA": 26.3, "HSE06": -4.1, "methods_agree_on_the_sign": "no"}, "the α-PbO₂-type phase's energy over the rutile one's, in meV per formula unit": {"r²SCAN+rVV10": -70.2, "PBEsol": -60.0, "LDA": -79.1, "HSE06": -38.0, "methods_agree_on_the_sign": "yes"}, "changes": {"from": "rutile TiO₂, stress-free", "the anatase phase's energy over the rutile one's, in meV per formula unit": {"r²SCAN+rVV10": 71.2, "PBEsol": 71.4, "LDA": 60.9, "HSE06": 87.2, "methods_agree_on_the_sign": "yes"}, "the α-PbO₂-type phase's energy over the rutile one's, in meV per formula unit": {"r²SCAN+rVV10": -43.6, "PBEsol": -37.6, "LDA": -50.6, "HSE06": -31.8, "methods_agree_on_the_sign": "yes"}}, "each_phase_in_r²SCAN+rVV10": {"rutile": {"space_group": "Imm2", "a_b_c_A": [4.704, 4.704, 3.065], "volume_per_formula_unit_A3": 33.87, "mean_bond_A_and_coordination": {"Ti": [1.926, 5.2], "Mo": [1.825, 4.2], "In": [2.134, 6.0]}, "framework's_bonds": {"ideal": 48, "lost": 0, "new": 0}, "largest_shift_from_an_ideal_site_A": 0.33, "HSE06_gap_eV": 3.51}, "anatase": {"space_group": "P1", "a_b_c_A": [3.733, 3.647, 10.697], "volume_per_formula_unit_A3": 35.9, "mean_bond_A_and_coordination": {"Ti": [1.906, 5.1], "In": [2.176, 5.9], "Mo": [1.866, 5.3]}, "framework's_bonds": {"ideal": 48, "lost": 4, "new": 2}, "largest_shift_from_an_ideal_site_A": 1.19, "HSE06_gap_eV": 2.87}, "α-PbO₂-type": {"space_group": "P1", "a_b_c_A": [4.64, 5.65, 4.99], "volume_per_formula_unit_A3": 32.7, "mean_bond_A_and_coordination": {"Ti": [1.926, 5.2], "Mo": [1.875, 5.2], "In": [2.153, 5.8]}, "framework's_bonds": {"ideal": 48, "lost": 0, "new": 0}, "largest_shift_from_an_ideal_site_A": 0.26, "HSE06_gap_eV": 3.73}}, "notes_on_the_results": {"doubts": ["The anatase cell ends in another form in r²SCAN+rVV10 than in PBEsol and the LDA, so their values are for different structures, in which some distances differ by about 2.3 Å or more, even at one volume.", "The anatase cell is partly rebuilt, since in r²SCAN+rVV10 its framework has 2 bonds that the ideal phase lacks.", "HSE06's energy for the anatase cell isn't for the form that r²SCAN+rVV10 kept, but for another of that functional's relaxed forms, which HSE06 puts 20 meV per formula unit lower."]}, "run_times": ["a search with the learned potential PET-MAD, 3 runs (24 atoms): 97 to 181 s each on 16 vCPUs (AMD EPYC, Intel Xeon).", "a search with the learned potential PET-MAD, 3 runs (24 atoms): 140 to 222 s each on 32 vCPUs (AMD EPYC).", "PBEsol relaxation in VASP, 14 runs (24 atoms): 77 to 484 s each on 16 vCPUs (AMD EPYC, Intel Xeon).", "PBEsol forces on displaced atoms in VASP, 22 runs (24 atoms): 782 to 1,789 s each on 16 vCPUs (AMD EPYC, Intel Xeon).", "r²SCAN+rVV10 relaxation in VASP, 9 runs (24 atoms): 449 to 1,959 s each on 16 vCPUs (AMD EPYC, Intel Xeon).", "PBEsol permittivity and Born charges by perturbation theory in VASP, 5 runs (24 atoms): 700 to 1,933 s each on 16 vCPUs (AMD EPYC, Intel Xeon).", "r²SCAN+rVV10 forces on displaced atoms in VASP, 15 runs (24 atoms): 750 to 1,856 s each on 16 vCPUs (AMD EPYC, Intel Xeon).", "LDA relaxation in VASP, 6 runs (24 atoms): 71 to 1,155 s each on 16 vCPUs (AMD EPYC, Intel Xeon).", "LDA forces on displaced atoms in VASP, 8 runs (24 atoms): 86 to 835 s each on 16 vCPUs (AMD EPYC, Intel Xeon).", "r²SCAN+rVV10 relaxation under constant forces in VASP, 2 runs (24 atoms): 1,549 to 1,553 s each on 16 vCPUs (AMD EPYC).", "r²SCAN+rVV10 levels on a fine mesh in VASP (24 atoms): 670 s on 16 vCPUs (AMD EPYC).", "PBEsol relaxation under constant forces in VASP, 2 runs (24 atoms): 480 to 532 s each on 16 vCPUs (AMD EPYC).", "PBEsol levels on a fine mesh in VASP, 5 runs (24 atoms): 315 to 469 s each on 16 vCPUs (AMD EPYC, Intel Xeon).", "LDA permittivity and Born charges by perturbation theory in VASP (24 atoms): 1,814 s on 16 vCPUs (Intel Xeon).", "LDA relaxation under constant forces in VASP, 2 runs (24 atoms): 291 to 387 s each on 16 vCPUs (AMD EPYC, Intel Xeon).", "LDA levels on a fine mesh in VASP (24 atoms): 381 s on 16 vCPUs (AMD EPYC).", "HSE06 single point in VASP, 4 runs (24 atoms): 665 to 1,012 s each on 32 vCPUs (AMD EPYC, Intel Xeon).", "dielectric-dependent hybrid single point in VASP (24 atoms): 904 s on 32 vCPUs (AMD EPYC)."]}